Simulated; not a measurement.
{"title": "A matched pair for the selective deposition of Mo: MoOCl₄, with no inhibitor, on Cl-terminated Si and on SiO₂", "precursor": "MoOCl₄ [tetrachlorooxomolybdenum]", "co-reactant": "H₂ [hydrogen]", "series": ["Selective deposition: MoOCl₄ [tetrachlorooxomolybdenum], with no inhibitor, on two surfaces. The first is each member in turn, and the second is amorphous SiO₂ with 4.1 OH per nm²", "Selective deposition: each precursor, with no inhibitor, on two surfaces. The first is Si(100)-(2×1), with one Cl on each dimer atom, and the second is amorphous SiO₂ with 4.1 OH per nm²"], "method": "Plane-wave PAW DFT, on periodic slabs. Learned potentials quenched any glass and proposed the poses and paths, and r²SCAN+rVV10 refined the lowest, so it gives the structures, bond lengths and charges. The other functionals' energies are single points on those structures, with hybrids only where the slab has a gap. A lower pose or path may exist, and only a few sorts of first reaction were searched.", "known_errors": "Such calculations failed our test of whether they predict a measured selectivity. A kinetic rule, which we fixed beforehand, turned their energies into a call of growth on one surface, on the other, or with no selectivity. It was right for 22 of 50 published cases (44%), where always saying “no selectivity” is right for 25. Of the 25 selective cases it got 6 and had 3 backwards, and it called 9 of the other 25 selective. Where all the functionals agreed it was right for 19 of 38. On 24 further cases it got 11, as does that same guess. This tests the slabs, the energies and that rule together, and says nothing of any one energy's accuracy. The simpler comparisons of rates that are given here weren't tested themselves, and neither they nor the methods' agreement should be read as a forecast of whether or where a film grows. Each surface is one small, ideal patch, which is taken to stay as it is. A rate is that of the most reactive site that was found, however scarce, so a face with few such sites can seem as reactive as one with many. Steps, grain boundaries, dirt, later reactions, the precursor's decomposition in the gas and the growth of nuclei are left out, so a ratio of first steps' rates isn't a film's selectivity. This method's transition states missed our check against measurements: r²SCAN+rVV10 put 18 of 19, mostly of small molecules on silicon and metals, lower against the gas than experiments do, and was off by 0.38 eV on average (76% of their mean size, or 3.7 decades in a rate at 250 °C), and rev-vdW-DF2 by 0.30 eV (59%). A second check judged r²SCAN+rVV10's mean errors by pass marks that we fixed beforehand. Its measurements are mostly of small molecules, and its desorptions mostly of weakly bound ones, near 200 K. The 55 free-energy barriers to desorption from metals were 22% off, mostly too high, which passes, but is no better than guessing one value for all (rev-vdW-DF2 was 30% off, mostly too low, and misses). Without Au and Ag r²SCAN+rVV10's error is 32%, which would miss. The 31 on bare oxides and graphite were 18% off, which passes (rev-vdW-DF2 was 29% off, and misses). The 20 prefactors of desorption were 1.5 decades off, mostly too high, which only just passes, but is no better than guessing one value for all. The 16 free-energy barriers to a first reaction on metals were 26% off, mostly too low, which misses (rev-vdW-DF2 was 26% off, mostly too low, and misses). The 14 free-energy barriers to a layer's decomposition on metals were 51% off, mostly too high, which misses, and is no better than guessing one value for all (rev-vdW-DF2 was 50% off, and misses). The worst was four times too high, in a perfect layer that left its fragments no free site, and 3 more layers gave no value. The 10 chances that a precursor reacts at a collision were 4.2 decades off, too high in 8, which misses, and is no better than guessing one value for all (rev-vdW-DF2 was 4.0 decades off, too high in 8, and misses). About half of those references are our estimates from the dose that saturates a face, whereas the calculation is for its best site. The 12 chances that H₂ or CH₄ reacts at a collision with a metal were 1.6 decades off, too high in 12, which passes (rev-vdW-DF2 was 1.0 decades off, too high in 10, and passes). The 43 full layers' densities were 27% off, which misses. On metals the outcome was right for 42 of 43 molecules that react on heating, and 18 of 27 that leave whole, which misses. Another 5 of its slowest cases hadn't ended. No rate was checked for a precursor of Mo, Ru or Hf, on a native oxide, or for any precursor on a layer. The SiO₂ slab isn't in its lowest form. The values here count from the slab as it was prepared, unless they say otherwise.", "definitions": "Energies are electronic ones, in eV, with no zero-point term. A binding energy, a top and a reaction energy count from the surface and the molecule apart, and are negative where they lie lower. A reaction's top is its highest saddle, or what stands in for one, and its products may lie higher still. Its barrier is that top above the whole molecule's bound state, as it's given. No barrier was searched between that state and the gas or a path's start, so the desorption barrier is taken as the binding's size. A reaction's values are those of the site where its path was followed, and its product may lie lower at another. A table of the fastest reaction's rates takes each method's own fastest at each temperature. A star marks what is bound to the surface, and ·H a molecule or ligand that has taken up a hydrogen.", "rates": {"about": "Rates are by transition-state theory, from each named method's energies on r²SCAN+rVV10's structures, with a value for each temperature. The spread is the range of the methods' logarithms. rev-vdW-DF2 and optB88-vdW are close kin, so their agreement shows little. Gases are ideal, with their translation, rigid rotation, symmetry number and spin. Calculated vibrations are r²SCAN+rVV10's harmonic ones, of the whole molecule and of the surface's light atoms that it engages. A small imaginary one counts as real, and any under 50 cm⁻¹ is raised to that. Estimated vibrations come from a rule of ours, which turns a gas's rigid motions into soft vibrations and is fitted to calculated ones, so their prefactors are only typical ones. On 919 calculated states, most of them outside that fit, it misses the free energy's thermal part by 12% on average (about 13-fold in a rate at 280 °C), and by far more with bulky ligands, so it's shifted to match a like calculated state where there is one. Where H₂ meets a precursor's fragment, the estimate for a top or an added product is instead the median of the like calculated ones, which misses those by 7% on average. Every site is taken to cover 0.2 nm², to match the calculated one, to ignore its neighbours and to trap each molecule that strikes it while it's empty. Desorption follows from that by detailed balance. “At once” marks a constant over kT/h, about 10¹³ s⁻¹, where this theory fails and no spread is given. A reaction's rate is how fast an unreacted site is converted for good, if that were its only reaction. A product can fall back until its by-product leaves, or until a further step uses it up, which is assumed to take a second. Only the time that a site spends unreacted is counted, so a rate can exceed that step's. The rate includes the wait for a molecule, so it can't exceed the collisions, and methods that all reach that limit may still differ on the barrier. Tunnelling, other conformers and a weakly bound molecule's free gliding are left out, so the spread isn't the whole error. These are single steps on an ideal face, and not rates of growth.", "celsius": [250, 400, 550], "pressures_Pa": {"precursor": 10, "co-reactant": 100}}, "surfaces": {"Cl-terminated Si": {"is": "Si(100)-(2×1), with one Cl on each dimer atom", "slab's_band_edges_from_the_vacuum_eV": {"r²SCAN+rVV10": {"highest_filled": -6.22, "lowest_empty": -4.71}, "HSE06-D3(BJ)": {"highest_filled": -6.55, "lowest_empty": -4.6}}}, "SiO₂": {"is": "amorphous SiO₂ with 4.1 OH per nm²", "note": "This is one patch of 1.5 nm² of one glass, whose sites differ from each other and from other patches'. It has strained small rings, and hollows about 5 Å deep.", "slab's_band_edges_from_the_vacuum_eV": {"r²SCAN+rVV10": {"highest_filled": -8.15, "lowest_empty": -1.93}, "HSE06-D3(BJ)": {"highest_filled": -9.09, "lowest_empty": -1.75}}}}, "precursor_on_the_clean_surfaces": {"Cl-terminated Si": {"cell": "1.18 nm², 80 atoms before the gas, 2×2 k-points and 540 eV", "whole_molecule": {"held_by": "no bond or hydrogen bond, going by distances", "shortest_distances_Å": {"its Mo to the face's Cl": 3.33}, "binding_energy_eV": {"r²SCAN+rVV10": -0.46, "rev-vdW-DF2": -0.4, "optB88-vdW": -0.58, "HSE06-D3(BJ)": -0.56, "spread": "0.18 eV (39%)"}, "vibrations": "calculated", "desorption": {"log10_rate_constant_per_second": {"r²SCAN+rVV10": ["at once", "at once", "at once"], "rev-vdW-DF2": ["at once", "at once", "at once"], "optB88-vdW": [12.1, 13.0, "at once"], "HSE06-D3(BJ)": [12.3, "at once", "at once"]}}}, "fastest_reaction_by_r²SCAN+rVV10_at_400_C": {"equation": "MoOCl₄ → MoOCl₄, which only trades Cl with the face, and is left with no bond to it", "doubts": ["Some of these results are doubtful; see the notes after them."], "sort": "a reaction in which the face's Si–Cl bond parts", "lengths_at_its_top_Å": {"Si–Cl, parting": 2.2, "Cl–Si, forming": 2.54}, "barrier_eV": {"r²SCAN+rVV10": 1.02, "rev-vdW-DF2": 0.94, "optB88-vdW": 0.97, "HSE06-D3(BJ)": 1.09, "spread": "0.15 eV (15%)"}, "top_eV": {"r²SCAN+rVV10": 0.56, "rev-vdW-DF2": 0.54, "optB88-vdW": 0.38, "HSE06-D3(BJ)": 0.53, "spread": "0.18 eV (32%)"}, "reaction_energy_eV": {"r²SCAN+rVV10": -0.31, "rev-vdW-DF2": -0.27, "optB88-vdW": -0.4, "HSE06-D3(BJ)": -0.4, "spread": "0.13 eV (42%)"}, "vibrations": "calculated", "log10_prefactor_per_second_at_400_C": 11.7, "notes_on_the_results": {"doubts": ["By r²SCAN+rVV10 at 400 °C its product mostly falls back, so its rate rests on the assumed further step, and would be higher if that is quicker.", "One of its bonds parts where no saddle was located, so its saddle is that of another stage.", "Its product is a neutral MoOCl₄ with no bond to the face, which could desorb. That wasn't calculated, so its rate isn't that of anything's staying, and leaves out any escape before that product falls back."]}}, "other_reactions": [{"equation": "Cl* + MoOCl₄ → MoOCl₅*, bound by one of its O in the place of that Cl", "r²SCAN+rVV10": {"top_eV": 0.6, "reaction_energy_eV": -0.05}, "notes_on_the_results": {"doubts": ["At 400 °C its product mostly falls back."]}}, {"equation": "MoOCl₄ → MoOCl₃* + Cl*", "notes_on_the_results": {"doubts": ["No path was found."]}}], "notes_on_the_results": {"doubts": ["No result was reached for scission of its Mo–Cl bond, which might be fast."]}}, "SiO₂": {"cell": "1.45 nm², 101 atoms before the gas, 1×1 k-points and 540 eV", "whole_molecule": {"held_by": "1 bond between its Mo and the face's O and 1 hydrogen bond between its Cl and the face's H", "shortest_distances_Å": {"its Mo to the face's O": 2.42, "its Cl to the face's H": 2.36}, "its_most_stretched_bond": "Mo–Cl, by 4%", "bader_charge_of_the_bound_molecule_e": -0.02, "binding_energy_eV": {"r²SCAN+rVV10": -0.96, "rev-vdW-DF2": -0.78, "optB88-vdW": -0.95, "HSE06-D3(BJ)": -0.97, "ωB97M-V": -0.99, "spread": "0.21 eV (22%)"}, "vibrations": "calculated", "desorption": {"log10_prefactor_per_second_at_400_C": 17.2, "log10_rate_constant_per_second": {"r²SCAN+rVV10": [9.2, 11.0, 12.1], "rev-vdW-DF2": [10.9, 12.3, 13.2], "optB88-vdW": [9.3, 11.0, 12.1], "HSE06-D3(BJ)": [9.0, 10.9, 12.0], "ωB97M-V": [8.9, 10.7, 11.9], "spread": [2.0, 1.6, 1.3]}}}, "fastest_reaction_by_r²SCAN+rVV10_at_400_C": {"equation": "O–H* + MoOCl₄ → O–MoOCl₃* + HCl", "doubts": ["Some of these results are doubtful; see the notes after them."], "sort": "exchange of its Cl with the face's O–H", "lengths_at_its_top_Å": {"O–Mo, forming": 3.18}, "barrier_eV": {"r²SCAN+rVV10": 0.66, "rev-vdW-DF2": 0.58, "optB88-vdW": 0.61, "HSE06-D3(BJ)": 0.63, "ωB97M-V": 0.68, "spread": "0.10 eV (15%)"}, "top_eV": {"r²SCAN+rVV10": -0.3, "rev-vdW-DF2": -0.2, "optB88-vdW": -0.33, "HSE06-D3(BJ)": -0.34, "ωB97M-V": -0.31, "spread": "0.14 eV (47%)"}, "reaction_energy_with_the_by_product_in_the_gas_eV": {"r²SCAN+rVV10": 0.03, "rev-vdW-DF2": 0.08, "optB88-vdW": -0.03, "HSE06-D3(BJ)": -0.04, "ωB97M-V": -0.06, "spread": "0.14 eV"}, "the_same_with_the_product_settled_to_a_lower_form_which_the_rates_do_not_use_eV": {"r²SCAN+rVV10": -0.5, "rev-vdW-DF2": -0.35, "optB88-vdW": -0.5, "HSE06-D3(BJ)": -0.54, "ωB97M-V": -0.63, "spread": "0.28 eV (56%)"}, "desorption_barrier_of_the_by_product_eV": {"r²SCAN+rVV10": 0.5, "rev-vdW-DF2": 0.4, "optB88-vdW": 0.44, "HSE06-D3(BJ)": 0.42, "ωB97M-V": 0.36, "spread": "0.14 eV (28%)"}, "vibrations": "calculated", "log10_prefactor_per_second_at_400_C": 13.0, "notes_on_the_results": {"doubts": ["Its top is that of an earlier step, on the one way that DFT traced back from its path's start, and another way might be lower."]}}, "other_reactions": [{"equation": "O–H* + MoOCl₄ → O–MoCl₄(OH)*", "doubts": ["Some of these results are doubtful; see the notes after them."], "r²SCAN+rVV10": {"top_eV": -0.11, "reaction_energy_eV": -0.13}, "notes_on_the_results": {"doubts": ["At 400 °C its product mostly falls back.", "Its product is only a shoulder just past the saddle, and no settled form of it was found."]}}]}}, "co_reactant_on_what_the_precursor_leaves_at_250_C": {"SiO₂": {"the_fragment": "It's the product of O–H* + MoOCl₄ → O–MoOCl₃* + HCl. The fragment is taken as given. By r²SCAN+rVV10 at 250 °C and 10 Pa it forms at 10^1.4 s⁻¹ for each site. That first reaction has doubts of its own. An atom that is called the face's may be the fragment's.", "cell": "1.45 nm², 105 atoms before the gas, 1×1 k-points and 540 eV", "whole_molecule": {"held_by": "no bond or hydrogen bond, going by distances", "shortest_distances_Å": {"its H to the face's Cl": 3.47}, "bader_charge_of_the_bound_molecule_e": 0.0, "binding_energy_eV": {"r²SCAN+rVV10": -0.02, "rev-vdW-DF2": -0.02, "optB88-vdW": -0.03, "HSE06-D3(BJ)": -0.04, "ωB97M-V": -0.03, "spread": "0.02 eV"}, "vibrations": "calculated", "desorption": {"log10_prefactor_per_second_at_400_C": 11.1, "log10_rate_constant_per_second": {"r²SCAN+rVV10": [12.0, 11.8, 11.6], "rev-vdW-DF2": [11.9, 11.8, 11.6], "optB88-vdW": [11.9, 11.7, 11.6], "HSE06-D3(BJ)": [11.8, 11.7, 11.5], "ωB97M-V": [11.9, 11.7, 11.6], "spread": [0.2, 0.1, 0.1]}}}, "fastest_reaction_by_r²SCAN+rVV10_at_400_C": {"equation": "MoOCl₃* + H₂ → MoHOCl₂* + HCl", "sort": "transfer of its hydrogen to the fragment's Cl", "lengths_at_its_top_Å": {"H–H, parting": 0.79, "H–Cl, forming": 2.05, "Mo–H, forming": 2.06}, "barrier_eV": {"r²SCAN+rVV10": 1.24, "rev-vdW-DF2": 1.26, "optB88-vdW": 1.28, "HSE06-D3(BJ)": 1.26, "ωB97M-V": 1.21, "spread": "0.07 eV (6%)"}, "top_eV": {"r²SCAN+rVV10": 1.21, "rev-vdW-DF2": 1.24, "optB88-vdW": 1.25, "HSE06-D3(BJ)": 1.22, "ωB97M-V": 1.18, "spread": "0.07 eV (6%)"}, "reaction_energy_with_the_by_product_in_the_gas_eV": {"r²SCAN+rVV10": 1.04, "rev-vdW-DF2": 1.02, "optB88-vdW": 1.09, "HSE06-D3(BJ)": 0.84, "ωB97M-V": 0.74, "spread": "0.35 eV (34%)"}, "desorption_barrier_of_the_by_product_eV": {"r²SCAN+rVV10": 0.39, "rev-vdW-DF2": 0.35, "optB88-vdW": 0.45, "HSE06-D3(BJ)": 0.42, "ωB97M-V": 0.39, "spread": "0.10 eV (26%)"}, "vibrations": "calculated", "log10_prefactor_per_second_at_400_C": 8.9}, "log10_rate_of_the_fastest_reaction_per_site_per_second": {"r²SCAN+rVV10": [-8.8, -6.0, -4.2], "rev-vdW-DF2": [-9.0, -6.2, -4.3], "optB88-vdW": [-9.1, -6.2, -4.4], "HSE06-D3(BJ)": [-8.8, -6.0, -4.2], "ωB97M-V": [-8.5, -5.8, -4.0], "spread": [0.6, 0.4, 0.4]}, "other_reactions": [{"equation": "MoOCl₃* + H₂ → MoHCl₃(OH)*", "r²SCAN+rVV10": {"top_eV": 2.19, "reaction_energy_eV": 1.09}, "notes_on_the_results": {"doubts": ["At 400 °C its product mostly falls back."]}}]}}, "comparison": {"about": "These are calculated steps on ideal slabs, and no forecast of whether or where a film grows, even where the methods agree. A rule that we built on such steps called 22 of 50 published cases of selective deposition rightly (44%), where always saying “no selectivity” gets 25. What follows comes from the same states as the rates above. The precursor's uptake is how often an empty site gains it for at least a second. Where the bound molecule stays that long, every collision is assumed to count, less any that a calculated saddle before that state turns back. Otherwise it's the collisions times the chance of its likeliest reaction that leaves its central atom there. It has a range where a product can fall back or carry that atom off, or where the whole molecule, if it ignored its neighbours, would fill most sites but leaves within a second, as the further step that uses that state up takes a second or no time. Where r²SCAN+rVV10 has a by-product leave within that second, its calculated exit is the further step, and gives no range.", "log10_of_the_precursor's_uptake_on_Cl-terminated Si_over_that_on_SiO₂": {"r²SCAN+rVV10": ["-14.4 to -8.9", "-13.9 to -7.0", "-13.5 to -5.8"], "rev-vdW-DF2": ["-13.8 to -7.6", "-13.4 to -6.0", "-13.1 to -5.0"], "optB88-vdW": ["-12.8 to -7.1", "-12.6 to -5.6", "-12.5 to -4.7"], "HSE06-D3(BJ)": ["-16.2 to -9.4", "-15.3 to -7.4", "-14.7 to -6.2"], "spread": [3.4, 2.7, 2.2]}, "at_400_C": "By r²SCAN+rVV10, on Cl-terminated Si the precursor is taken up by reacting (Cl* + MoOCl₄ → MoOCl₅*, bound by one of its O in the place of that Cl), at under 10^-10 s⁻¹, or at about 10^-6 s⁻¹ if that product, which can fall back, is used up at once. On Cl-terminated Si a reaction whose path wasn't found could be faster. On SiO₂ the precursor is taken up by reacting (O–H* + MoOCl₄ → O–MoOCl₃* + HCl), at about 10^1 s⁻¹. On SiO₂ that reaction may have an easier way than the one that is given, so the rate may be too low. Its calculated uptake is at least tenfold faster on SiO₂ by all 4 methods."}, "run_times": {"about": "Measured hours of all the calculations that this pair draws on, most of which other records share. A card is a GPU.", "programs": ["dft", "dft", "PET-MAD-S 1.6.0", "simple-dftd3 1.7"], "r²SCAN+rVV10": {"core_hours": 629.01}, "rev-vdW-DF2": {"core_hours": 16.77}, "optB88-vdW": {"core_hours": 18.64}, "HSE06-D3(BJ)": {"core_hours": 57.89, "card_hours": 0.06}, "ωB97M-V": {"core_hours": 15.48, "card_hours": 0.13}, "searches, and other runs": {"core_hours": 140.94, "card_hours": 0.15}}}